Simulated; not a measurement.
{"formula": "RaMnSbF", "space_group": "P4/nmm", "property": "refractive index and optical absorption", "method": {"name": "r²SCAN+rVV10 by independent particles, moved to HSE06's gap, without excitons, local fields, phonons or spin–orbit coupling", "program": "dft", "known_error": "We have no test on magnets, and in our tests on 54 other crystals with direct gaps over 1.2 eV, it missed the refractive index measured below the gap by 3% on average."}, "notes": ["In a magnet one shift for all transitions is crude, and those within an ion's own shell, which colour many such crystals, are missing. If p, d or f levels of Sb form a band edge, spin–orbit coupling mixes them, which can shrink the spread between polarisations.", "Spin–orbit coupling, which is left out, narrows the band gap by an estimated 0.12 eV, and may move the onsets by as much.", "The onsets share the error of HSE06's gap. We have no test on such magnets, and in our tests on 44 magnetic insulators of 3d metals HSE06 missed the measured gap by 0.7 eV on average.", "The remaining notes are on the crystal's structure and ground state.", "Nearly all the compounds of Ra from which the hull is built are copies of like elements' compounds, so a missing competing phase is likelier than usual.", "Without a U, the gap in r²SCAN+rVV10 of a compound with moments on an open d shell can be several times too narrow.", "With spin–orbit coupling a gap in r²SCAN+rVV10 is usually too narrow, so it needn't be nearer the real one than the gap without.", "r²SCAN+rVV10 can choose the wrong magnetic order, or give one to a crystal that really has none."], "caution": "Some of these results are doubtful; see the notes after them.", "structure": {"origin_choice": 2, "cell": {"a": 4.537, "c": 9.963}, "sites": [["Ra", "2c", 0.25, 0.25, 0.3489], ["Mn", "2a", 0.75, 0.25, 0], ["Sb", "2c", 0.25, 0.25, 0.841], ["F", "2b", 0.75, 0.25, 0.5]], "relaxed_in": "r²SCAN+rVV10", "starting_structure": "a guess, made by putting other elements into another crystal's structure, with its cell estimated from like compounds, by learned potentials and a fit to DFT's volumes"}, "values": {"refractive_index_at_long_wavelengths": 2.71, "electronic_permittivity": 7.33, "refractive_index_at_589_nm": 3.09, "refractive_index_at_589_nm_by_polarisation": {"across c": 3.21, "along c": 2.86}, "birefringence_at_long_wavelengths": 0.292, "birefringence_at_589_nm": 0.353, "abbe_number": null, "onset_of_direct_absorption_at_1_per_μm_eV": 1.64, "onset_above_band_gap_eV": 0.01, "onset_of_direct_absorption_at_10_per_μm_eV": 2.4, "direct_absorption_at_589_nm_per_μm": 4.1, "efficiency_of_an_ideal_solar_cell_0.5_μm_thick_by_direct_absorption_percent": 29.3}, "ground_state": {"method": "r²SCAN+rVV10", "program": "dft", "energy_above_hull_meV_per_atom": 0, "magnetic_order": "antiferromagnetic"}, "notes_on_the_results": {"notes": ["Every transition is moved up by 0.43 eV, which makes the least direct gap 1.63 eV, as in HSE06. That is also its band gap.", "The transition across r²SCAN+rVV10's least direct gap, at Γ, is allowed: its Kane energy 2|p|²/m is 1.72 eV, as a mean over polarisations (2.6 across c and 0.00 along c). That is summed over the 2 transitions within about 0.03 eV of the lowest.", "Some polarisation reaches 1 per μm at 1.63 eV, and at 2.22 eV all of them do, a spread of 0.59 eV. By axis, it is first reached at 1.63 eV across c and 2.22 eV along c.", "Up to 9 eV, the mean ε₂, smoothed by 0.1 eV, has peaks of 8.2 at 2.9 eV, 9.6 at 3.5 eV, 8.1 at 4.3 eV and 8.4 at 5.8 eV.", "Light of 589 nm lies above the direct gap, so the index there is the real part of a complex one, which we haven't tested and which can change fast with the wavelength. The mean index rises by 0.4267 from 656 to 486 nm, for an Abbe number of 4.9, which doesn't count, since the crystal absorbs at or near those wavelengths.", "Sunlight (AM1.5G) offers 24.6 mA/cm² above the band gap of 1.63 eV, of which a film 500 nm thick on a mirror, with no reflection at its front, absorbs 23.9. With only the radiative loss of a perfect absorber with that gap, a film's efficiency would be 29.3%."]}, "run_times": {"this_property": ["HSE06 single point with band energies (8 atoms, 75 k-points, bands at 4 k-points, spin-polarised): 43 s on 32 vCPUs (Intel Xeon).", "PBEsol+U single point (8 atoms, 16 k-points, spin-polarised): 16 s on 4 vCPUs (Intel Xeon).", "HSE06 single point (8 atoms, 75 k-points, spin-polarised): 60 s on 16 vCPUs (Intel Xeon).", "r²SCAN+rVV10 single point with independent-particle optics, 2 runs (8 atoms, 192 k-points, spin-polarised): 3.4 min (1 k-point for the optics, 33 empty bands) and 28 min (58 empty bands, k·p interpolation between the k-points) on 4 vCPUs (Intel Xeon).", "Together these used 2.8 vCPU-hours."]}}